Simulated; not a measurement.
{"formula": "MgCdSe2", "space_group": "P-4m2", "property": "large polarons", "method": {"name": "r²SCAN+rVV10, by Fröhlich's model and Feynman's solution of it, from the band masses, the Born charges and the vibrations at Γ, with the response to a field in r²SCAN", "program": "dft", "known_error": "In our tests on six simple semiconductors and halides, the electrons' coupling lay within 20% of the value that follows from measurements in five (listed by Devreese, arXiv:cond-mat/0004497) and was half of it in CuCl (whose measured phonon we took from memory), and holes, edges of d or f bands and compounds of Pb, Bi or Po weren't tested."}, "notes": ["Spin–orbit coupling is left out. Where an edge is made of the levels of Se, other than s levels, it can change that carrier's mass severalfold, and the other values change with the mass.", "Masses are in electron masses, at the polar phonons' energy from each band edge, and α is the Fröhlich coupling. The model leaves out short-range forces, which can trap a carrier whatever its α.", "The remaining notes are on the crystal's structure and ground state.", "The gap in r²SCAN+rVV10 is typically 20 to 30% too narrow, by our tests."], "structure": {"cell": {"a": 4.259, "c": 5.991}, "sites": [["Mg", "1a", 0, 0, 0], ["Cd", "1c", 0.5, 0.5, 0.5], ["Se", "2g", 0, 0.5, 0.2388]], "relaxed_in": "r²SCAN+rVV10", "starting_structure": "a calculated one, made by putting other elements into a structure from the Materials Project or the Crystallography Open Database and relaxing it with the learned potential PET-OMat"}, "values": {"electron_frohlich_coupling": 0.606, "electron_polaron_binding_meV": 18, "electron_polaron_mass_m_e": 0.19, "hole_frohlich_coupling": 1.33, "hole_polaron_binding_meV": 41, "hole_polaron_mass_m_e": 1.1, "mean_longitudinal_polar_phonon_meV": 30}, "ground_state": {"method": "r²SCAN+rVV10", "program": "dft", "energy_above_hull_meV_per_atom": 14, "magnetic_order": "none"}, "notes_on_the_results": {"notes": ["ε∞ is 5.18 and ε₀ is 8.00, and 1/ε∞ − 1/ε₀, as a mean over directions, is 0.0682. The longitudinal polar modes that screen most lie between 23 and 40 meV.", "Electrons, at Γ: the conductivity mass is 0.17, and α uses ⟨√m⟩² = 0.17. Summed over the polar modes, α is 0.61, and with a mean phonon of 30 meV the length √(ħ/2mω) is 27.5 Å. The polaron is bound by 18.4 meV, and its mass is 0.19.", "Holes, at Γ: the conductivity mass is 0.87, and α uses ⟨√m⟩² = 0.80, over 2 bands. Summed over the polar modes, α is 1.33, and with a mean phonon of 30 meV the length √(ħ/2mω) is 12.6 Å. The polaron is bound by 40.6 meV, and its mass is 1.1. With the band's anisotropy, the coupling adds to the polaron's mass, to first order, as α = 1.52 would in a round band. By direction and band, the masses run from about 0.16 to 4.3 or more, so one mass stands for them only roughly. The band is no ellipsoid, and by a rough estimate its warping could change the polaron's mass by a tenth to a fifth.", "Each band within 0.12 eV of an edge is calculated out to 0.4 Å⁻¹ from it, and interpolated smoothly between the calculated directions. The conductivity mass is from the carriers' mean squared speed in those bands, by Boltzmann's weights. Their kT is set to two fifths of the phonons' energy, so that a parabolic band's current would be carried at that energy.", "For the coupling and the range of masses, a band is taken as a parabola in each direction, which understates α and the polaron's mass where it flattens further out. Where it doesn't reach the phonons' energy, the parabola is fitted where it comes nearest to that, and is rough. In the coupling, a split-off band counts by its Boltzmann factor at 300 K, or is left out if it's over 0.04 eV away and flat in some direction. A polaron's mass is the conductivity mass times the factor that Feynman's whole solution gives for the ellipsoid that best fits its band."]}, "run_times": {"this_property": ["r²SCAN+rVV10 finite-difference Γ-point phonons with their ground state (4 atoms, 150 k-points): 59 s on 4 vCPUs (AMD EPYC).", "r²SCAN DFPT permittivity and Born charges with their ground state (4 atoms, 150 k-points, 600-point k-mesh for the field's response in a reduced basis): 76 s on 4 vCPUs (AMD EPYC).", "r²SCAN+rVV10 single point with band energies (4 atoms, 96 k-points, bands at 49 k-points): 4 s on 4 vCPUs (AMD EPYC).", "Together these used 9.3 vCPU-minutes."]}}